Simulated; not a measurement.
{"formula": "Sr3Cu4Sb4", "space_group": "Immm", "property": "optical response and colour of a metal", "method": {"name": "r²SCAN", "program": "dft", "known_error": "In our tests on 21 metals, its reflectance near 633 nm missed the measured one by 4 percentage points in the median, but by 19 to 28 in copper, TiN and AuAl₂, and in an earlier test by 38 in VN."}, "notes": ["The spectrum is that of independent particles, without local fields or spin–orbit coupling. The free electrons' damping isn't calculated, but taken as 0.1 eV. The transitions between bands are smeared by 0.1 eV, and their lifetimes, which would smooth peaks and dips, are left out.", "A reflectance is a flat surface's at normal incidence, and the colour is that of its mirror reflection in daylight. They and ε are means over polarisations. The film is free-standing and has that mean ε, and the sunlight is AM1.5G. The sphere is far smaller than the wavelength, and a value for a range is a mean over photon energy.", "r²SCAN puts the filled d bands of Cu too high, so any transitions from them begin too low, in a true metal by some tenths of an eV.", "The lowest plasmon is taken as the first energy at which ε₁ rises through zero with an ε₂ under 2, or under 5 if that zero is sharp. The strongest peak of energy loss can lie far higher. Over 8 eV ε₁ often grazes zero, so the plasmon can be many eV wide, and another zero could have counted. Its energy hasn't been tested against measurement."], "structure": {"cell": {"a": 4.749, "b": 7.089, "c": 15.228}, "sites": [["Sr", "2a", 0, 0, 0], ["Sr", "4j", 0.5, 0, 0.3676], ["Cu", "8l", 0, 0.3224, 0.3331], ["Sb", "4h", 0, 0.2027, 0.5], ["Sb", "4i", 0, 0, 0.2195]], "relaxed_in": "r²SCAN", "starting_structure": "a calculated one from the Open Quantum Materials Database"}, "values": {"unscreened_plasma_energy_of_free_electrons_eV": 2.3, "least_unscreened_plasma_energy_over_polarisations_eV": 0.7, "polarisation_of_plasmon_and_onset": "along b", "lowest_plasmon_eV": 13.0, "interband_onset_eV": null, "reflectance_percent": {"450 nm": 49, "550 nm": 47, "633 nm": 45, "650 nm": 44}, "permittivity_at_633_nm": {"ε1": 18, "ε2": 14}, "interband_ε2": {"0.5 eV": 4.7, "0.75 eV": 4.0, "1 eV": 7.3, "1.25 eV": 8.1, "1.5 eV": 8.5, "2 eV": 15, "3 eV": 18, "5 eV": 7.6}, "colour_CIELAB": {"L*": 74, "a*": 0, "b*": -3, "C*": 3}, "sunlight_absorbed_by_an_opaque_piece_percent": 57, "daylight_through_a_10_nm_film_percent": 23, "width_of_hyperbolic_range_eV": 0.33, "absorption_of_a_small_sphere_in_water_um2_per_um3": {"400 to 700 nm": 9.6, "700 to 1350 nm": 3.3}, "mean_interband_ε2_from_800_to_2500_nm": 6.5}, "ground_state": {"method": "r²SCAN", "program": "dft", "energy_above_hull_meV_per_atom": 67, "magnetic_order": "none"}, "notes_on_the_results": {"notes": ["The free electrons' plasma energy is 2.30 eV (2.5 along a, 3.0 along b and 0.7 along c). The plasmon is given for light polarised along b, where the crystal conducts best. That polarisation's ε₁ first rises through zero at 0.74 eV, but with an ε₂ of 5.9 that is too damped to count as a plasmon. The lowest zero that is sharp, or has little loss, is the plasmon at 13.00 eV.", "Up to 8 eV, the mean ε₂ of the transitions between bands has a local peak of 20 at 2.8 eV. For light polarised along b, the ε₂ of the transitions between bands is already over 1 at 0.3 eV, the lowest energy that is looked at, so no onset is given. A clear window, in which it stays under 1 just above the plasmon, is looked for only where the plasmon lies under 5 eV.", "At 633 nm, by axis, ε is 11 + 12i along a, 18 + 11i along b and 24 + 19i along c. Depending on the polarisation, it reflects 40% along a, 43% along b and 50% along c, a contrast of 10 points.", "Between 0.5 and 5 eV, a small sphere of it in water absorbs with its most prominent peak at 0.68 eV, where its cross-section for each volume is 5.6 μm² per μm³ and ε is −3.6 + 6.3i for the polarisation that absorbs most. By 5 eV that cross-section has risen further, to 66. The sphere's plasmon needs ε₁ near −3.5 and a small ε₂.", "From 0.3 eV, the lowest energy that is looked at, to 0.63 eV the crystal is hyperbolic: ε₁ is negative for one polarisation and positive for another, and in both larger in size than ε₂. The loss matters least at 0.40 eV, where ε is −24 + 19i along a, −42 + 20i along b and 16 + 2.6i along c. Its upper end is set by the negative ε₁, and just beyond it ε is −6.6 + 6.8i along b."]}, "run_times": {"this_property": ["r²SCAN single point with independent-particle optics (11 atoms, 243 k-points, 171 bands, k·p interpolation between the k-points): 88 s on 4 vCPUs (AMD EPYC)."]}}